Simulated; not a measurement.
{"formula": "DyMnO3", "space_group": "Pnma", "property": "shifts of the vibrations at Γ with pressure", "method": {"name": "harmonic modes at Γ, from force constants by displacements in r²SCAN+U, in cells with 2% less and more volume, with the shape and atoms relaxed, in the same magnetic order", "program": "Our DFT code, with our own scripts for the modes and their slopes", "known_error": "We haven't tested a magnet's slopes against measurement, but in 14 insulators without moments, half of 62 measured slopes, all under 10 cm⁻¹ per GPa, were met within 0.4."}, "notes": ["A Grüneisen parameter is −d ln ν/d ln V, and a slope is that times the frequency over the bulk modulus, both at zero pressure and 0 K.", "In our tests, two codes' Grüneisen parameters differed by up to 0.15 for lines above 170 cm⁻¹, and mostly by up to 0.4 for those from 90 to 150, and none under 90 was compared. For a line near 90 cm⁻¹ that pressure softens fast, they were −5.9 and −4.4.", "Polar modes are taken at their transverse frequencies.", "Our tests of these vibrations against measurement had no crystal with a partly filled 4f shell in the core.", "The remaining notes are on the crystal's structure and ground state.", "Dy is calculated as trivalent, with its 4f electrons held in the core, so their moment and levels are left out. Its PAW file is pslibrary's, regenerated with an added f projector that was set by agreement with VASP.", "In our tests on oxides, the gap in r²SCAN with a U missed measured ones by 0.5 eV on average, and was about as often too wide as too narrow.", "r²SCAN+U can choose the wrong magnetic order, or give one to a crystal that really has none."], "structure": {"cell": {"a": 5.83, "b": 7.379, "c": 5.264}, "sites": [["Dy", "4c", 0.0841, 0.25, 0.4814], ["Mn", "4a", 0, 0, 0], ["O", "4c", 0.4609, 0.25, 0.6152], ["O", "8d", 0.1733, 0.5546, 0.7014]], "relaxed_in": "r²SCAN+U (U = 1.7 eV on Mn)", "starting_structure": "a measured one from the Crystallography Open Database"}, "values": {"highest_mode_slope_cm-1_per_GPa": 4.3, "highest_mode_gruneisen_parameter": 1.21, "least_gruneisen_parameter_of_modes_from_50_cm-1": 0.45, "modes": [{"frequency_cm-1": 83, "symmetry": "Au", "allowed_in": "neither Raman nor infrared", "gruneisen_parameter": 3.2, "slope_cm-1_per_GPa": 1.5, "kinetic_energy_and_motion": "Dy 85%"}, {"frequency_cm-1": 98, "symmetry": "B3u", "allowed_in": "infrared", "gruneisen_parameter": 3.1, "slope_cm-1_per_GPa": 1.8, "kinetic_energy_and_motion": "Dy 78%, Mn 17%"}, {"frequency_cm-1": 113, "symmetry": "Ag", "allowed_in": "Raman", "gruneisen_parameter": 1.6, "slope_cm-1_per_GPa": 1.1, "kinetic_energy_and_motion": "Dy 97%"}, {"frequency_cm-1": 113, "symmetry": "B2g", "allowed_in": "Raman", "gruneisen_parameter": 1.3, "slope_cm-1_per_GPa": 0.9, "kinetic_energy_and_motion": "Dy 98%"}, {"frequency_cm-1": 120, "symmetry": "B1u", "allowed_in": "infrared", "gruneisen_parameter": 2.0, "slope_cm-1_per_GPa": 1.4, "kinetic_energy_and_motion": "Dy 77%, Mn 19%"}, {"frequency_cm-1": 131, "symmetry": "B3g", "allowed_in": "Raman", "gruneisen_parameter": 2.5, "slope_cm-1_per_GPa": 1.8, "kinetic_energy_and_motion": "Dy 97%"}, {"frequency_cm-1": 139, "symmetry": "Ag", "allowed_in": "Raman", "gruneisen_parameter": 1.6, "slope_cm-1_per_GPa": 1.3, "kinetic_energy_and_motion": "Dy 95%"}, {"frequency_cm-1": 151, "symmetry": "B1g", "allowed_in": "Raman", "gruneisen_parameter": 1.5, "slope_cm-1_per_GPa": 1.3, "kinetic_energy_and_motion": "Dy 92%"}, {"frequency_cm-1": 163, "symmetry": "B2u", "allowed_in": "infrared", "gruneisen_parameter": 3.1, "slope_cm-1_per_GPa": 2.8, "kinetic_energy_and_motion": "Dy 35%, Mn 34%, O 31%"}, {"frequency_cm-1": 166, "symmetry": "Au", "allowed_in": "neither Raman nor infrared", "gruneisen_parameter": 2.2, "slope_cm-1_per_GPa": 2.1, "kinetic_energy_and_motion": "Mn 53%, O 45%"}, {"frequency_cm-1": 166, "symmetry": "B2g", "allowed_in": "Raman", "gruneisen_parameter": 1.3, "slope_cm-1_per_GPa": 1.2, "kinetic_energy_and_motion": "Dy 99%"}, {"frequency_cm-1": 181, "symmetry": "B1u", "allowed_in": "infrared", "gruneisen_parameter": 2.45, "slope_cm-1_per_GPa": 2.5, "kinetic_energy_and_motion": "Dy 35%, Mn 34%, O 31%"}, {"frequency_cm-1": 182, "symmetry": "B2u", "allowed_in": "infrared", "gruneisen_parameter": 1.35, "slope_cm-1_per_GPa": 1.4, "kinetic_energy_and_motion": "Mn 78%, O 22%"}, {"frequency_cm-1": 201, "symmetry": "Au", "allowed_in": "neither Raman nor infrared", "gruneisen_parameter": 1.94, "slope_cm-1_per_GPa": 2.2, "kinetic_energy_and_motion": "Mn 80%"}, {"frequency_cm-1": 204, "symmetry": "B3u", "allowed_in": "infrared", "gruneisen_parameter": 1.39, "slope_cm-1_per_GPa": 1.6, "kinetic_energy_and_motion": "Mn 55%, Dy 36%"}, {"frequency_cm-1": 230, "symmetry": "B1u", "allowed_in": "infrared", "gruneisen_parameter": 3.24, "slope_cm-1_per_GPa": 4.3, "kinetic_energy_and_motion": "Mn 74%; stretches Mn–O"}, {"frequency_cm-1": 258, "symmetry": "B3u", "allowed_in": "infrared", "gruneisen_parameter": 2.52, "slope_cm-1_per_GPa": 3.7, "kinetic_energy_and_motion": "O 49%, Mn 47%"}, {"frequency_cm-1": 266, "symmetry": "Au", "allowed_in": "neither Raman nor infrared", "gruneisen_parameter": 1.97, "slope_cm-1_per_GPa": 3.0, "kinetic_energy_and_motion": "Mn 67%, O 32%"}, {"frequency_cm-1": 273, "symmetry": "B1g", "allowed_in": "Raman", "gruneisen_parameter": 1.69, "slope_cm-1_per_GPa": 2.6, "kinetic_energy_and_motion": "O 97%"}, {"frequency_cm-1": 284, "symmetry": "B2u", "allowed_in": "infrared", "gruneisen_parameter": 2.56, "slope_cm-1_per_GPa": 4.2, "kinetic_energy_and_motion": "Mn 66%, O 34%; stretches Mn–O"}, {"frequency_cm-1": 285, "symmetry": "B3u", "allowed_in": "infrared", "gruneisen_parameter": 1.38, "slope_cm-1_per_GPa": 2.2, "kinetic_energy_and_motion": "Mn 45%, O 41%"}, {"frequency_cm-1": 288, "symmetry": "Ag", "allowed_in": "Raman", "gruneisen_parameter": 1.25, "slope_cm-1_per_GPa": 2.1, "kinetic_energy_and_motion": "O 95%"}, {"frequency_cm-1": 311, "symmetry": "B1u", "allowed_in": "infrared", "gruneisen_parameter": 0.96, "slope_cm-1_per_GPa": 1.7, "kinetic_energy_and_motion": "O 52%, Mn 39%"}, {"frequency_cm-1": 320, "symmetry": "Au", "allowed_in": "neither Raman nor infrared", "gruneisen_parameter": 0.87, "slope_cm-1_per_GPa": 1.6, "kinetic_energy_and_motion": "O 66%, Mn 34%"}, {"frequency_cm-1": 324, "symmetry": "B2g", "allowed_in": "Raman", "gruneisen_parameter": 0.82, "slope_cm-1_per_GPa": 1.5, "kinetic_energy_and_motion": "O 98%"}, {"frequency_cm-1": 325, "symmetry": "Ag", "allowed_in": "Raman", "gruneisen_parameter": 0.82, "slope_cm-1_per_GPa": 1.5, "kinetic_energy_and_motion": "O 99%"}, {"frequency_cm-1": 325, "symmetry": "B3g", "allowed_in": "Raman", "gruneisen_parameter": 1.17, "slope_cm-1_per_GPa": 2.2, "kinetic_energy_and_motion": "O 97%"}, {"frequency_cm-1": 332, "symmetry": "B1u", "allowed_in": "infrared", "gruneisen_parameter": 1.04, "slope_cm-1_per_GPa": 2.0, "kinetic_energy_and_motion": "O 95%"}, {"frequency_cm-1": 333, "symmetry": "B3u", "allowed_in": "infrared", "gruneisen_parameter": 0.97, "slope_cm-1_per_GPa": 1.8, "kinetic_energy_and_motion": "O 87%"}, {"frequency_cm-1": 336, "symmetry": "B2u", "allowed_in": "infrared", "gruneisen_parameter": 1.05, "slope_cm-1_per_GPa": 2.0, "kinetic_energy_and_motion": "O 55%, Mn 42%"}, {"frequency_cm-1": 340, "symmetry": "B2g", "allowed_in": "Raman", "gruneisen_parameter": 1.08, "slope_cm-1_per_GPa": 2.1, "kinetic_energy_and_motion": "O 99%"}, {"frequency_cm-1": 342, "symmetry": "B1g", "allowed_in": "Raman", "gruneisen_parameter": 1.52, "slope_cm-1_per_GPa": 3.0, "kinetic_energy_and_motion": "O 98%"}, {"frequency_cm-1": 361, "symmetry": "B3g", "allowed_in": "Raman", "gruneisen_parameter": 0.45, "slope_cm-1_per_GPa": 0.9, "kinetic_energy_and_motion": "O 99%; stretches Mn–O"}, {"frequency_cm-1": 363, "symmetry": "B3u", "allowed_in": "infrared", "gruneisen_parameter": 1.48, "slope_cm-1_per_GPa": 3.1, "kinetic_energy_and_motion": "O 52%, Mn 47%"}, {"frequency_cm-1": 373, "symmetry": "B2u", "allowed_in": "infrared", "gruneisen_parameter": 1.36, "slope_cm-1_per_GPa": 2.9, "kinetic_energy_and_motion": "O 75%, Mn 24%"}, {"frequency_cm-1": 389, "symmetry": "Ag", "allowed_in": "Raman", "gruneisen_parameter": 1.72, "slope_cm-1_per_GPa": 3.8, "kinetic_energy_and_motion": "O 98%"}, {"frequency_cm-1": 394, "symmetry": "Au", "allowed_in": "neither Raman nor infrared", "gruneisen_parameter": 1.2, "slope_cm-1_per_GPa": 2.7, "kinetic_energy_and_motion": "O 87%"}, {"frequency_cm-1": 409, "symmetry": "B1u", "allowed_in": "infrared", "gruneisen_parameter": 1.08, "slope_cm-1_per_GPa": 2.5, "kinetic_energy_and_motion": "Mn 73%, O 25%; stretches Mn–O"}, {"frequency_cm-1": 453, "symmetry": "B3g", "allowed_in": "Raman", "gruneisen_parameter": 0.98, "slope_cm-1_per_GPa": 2.5, "kinetic_energy_and_motion": "O 100%"}, {"frequency_cm-1": 465, "symmetry": "B1g", "allowed_in": "Raman", "gruneisen_parameter": 1.08, "slope_cm-1_per_GPa": 2.9, "kinetic_energy_and_motion": "O 100%; stretches Mn–O"}, {"frequency_cm-1": 469, "symmetry": "B2g", "allowed_in": "Raman", "gruneisen_parameter": 1.34, "slope_cm-1_per_GPa": 3.6, "kinetic_energy_and_motion": "O 100%"}, {"frequency_cm-1": 474, "symmetry": "B1u", "allowed_in": "infrared", "gruneisen_parameter": 0.77, "slope_cm-1_per_GPa": 2.1, "kinetic_energy_and_motion": "O 86%"}, {"frequency_cm-1": 486, "symmetry": "Ag", "allowed_in": "Raman", "gruneisen_parameter": 0.65, "slope_cm-1_per_GPa": 1.8, "kinetic_energy_and_motion": "O 100%; stretches Mn–O"}, {"frequency_cm-1": 507, "symmetry": "B3u", "allowed_in": "infrared", "gruneisen_parameter": 1.05, "slope_cm-1_per_GPa": 3.0, "kinetic_energy_and_motion": "O 97%"}, {"frequency_cm-1": 511, "symmetry": "Ag", "allowed_in": "Raman", "gruneisen_parameter": 0.94, "slope_cm-1_per_GPa": 2.8, "kinetic_energy_and_motion": "O 100%"}, {"frequency_cm-1": 523, "symmetry": "B3u", "allowed_in": "infrared", "gruneisen_parameter": 1.09, "slope_cm-1_per_GPa": 3.2, "kinetic_energy_and_motion": "O 66%, Mn 32%; stretches Mn–O"}, {"frequency_cm-1": 532, "symmetry": "B1u", "allowed_in": "infrared", "gruneisen_parameter": 0.87, "slope_cm-1_per_GPa": 2.6, "kinetic_energy_and_motion": "O 98%"}, {"frequency_cm-1": 533, "symmetry": "B2g", "allowed_in": "Raman", "gruneisen_parameter": 0.82, "slope_cm-1_per_GPa": 2.5, "kinetic_energy_and_motion": "O 100%"}, {"frequency_cm-1": 535, "symmetry": "B2u", "allowed_in": "infrared", "gruneisen_parameter": 1.23, "slope_cm-1_per_GPa": 3.8, "kinetic_energy_and_motion": "O 76%, Mn 24%; stretches Mn–O"}, {"frequency_cm-1": 540, "symmetry": "Au", "allowed_in": "neither Raman nor infrared", "gruneisen_parameter": 1.35, "slope_cm-1_per_GPa": 4.2, "kinetic_energy_and_motion": "O 71%, Mn 29%; stretches Mn–O"}, {"frequency_cm-1": 570, "symmetry": "B1u", "allowed_in": "infrared", "gruneisen_parameter": 0.99, "slope_cm-1_per_GPa": 3.2, "kinetic_energy_and_motion": "O 76%, Mn 23%; stretches Mn–O"}, {"frequency_cm-1": 574, "symmetry": "Au", "allowed_in": "neither Raman nor infrared", "gruneisen_parameter": 1.67, "slope_cm-1_per_GPa": 5.5, "kinetic_energy_and_motion": "O 87%; stretches Mn–O"}, {"frequency_cm-1": 575, "symmetry": "B3u", "allowed_in": "infrared", "gruneisen_parameter": 0.83, "slope_cm-1_per_GPa": 2.7, "kinetic_energy_and_motion": "O 77%, Mn 23%; stretches Mn–O"}, {"frequency_cm-1": 581, "symmetry": "B2u", "allowed_in": "infrared", "gruneisen_parameter": 1.77, "slope_cm-1_per_GPa": 5.9, "kinetic_energy_and_motion": "O 89%; stretches Mn–O"}, {"frequency_cm-1": 585, "symmetry": "B2g", "allowed_in": "Raman", "gruneisen_parameter": 0.65, "slope_cm-1_per_GPa": 2.2, "kinetic_energy_and_motion": "O 100%; stretches Mn–O"}, {"frequency_cm-1": 596, "symmetry": "B3g", "allowed_in": "Raman", "gruneisen_parameter": 0.65, "slope_cm-1_per_GPa": 2.2, "kinetic_energy_and_motion": "O 100%; stretches Mn–O"}, {"frequency_cm-1": 625, "symmetry": "B1g", "allowed_in": "Raman", "gruneisen_parameter": 1.21, "slope_cm-1_per_GPa": 4.3, "kinetic_energy_and_motion": "O 98%; stretches Mn–O"}], "bulk_modulus_GPa": 175, "percent_change_of_axes_for_1_percent_of_volume": {"a": 0.43, "b": 0.21, "c": 0.36}}, "measured": ["Measured: bulk modulus 192 GPa (orthorhombic, synchrotron XRD).", "Measured: bulk modulus 170 GPa (orthorhombic perovskite, 300 K, synchrotron powder XRD in diamond anvil cell)."], "ground_state": {"method": "r²SCAN+U", "program": "our DFT code", "energy_above_hull_meV_per_atom": 0, "magnetic_order_without_4f_moments": "ferromagnetic"}, "notes_on_the_results": {"notes": ["A separate calculation of its harmonic spectrum, by frozen waves, found no imaginary mode at its own wavevectors.", "The remaining notes are on the crystal's structure and ground state.", "The gap depends on the magnetic order: on the k-points of the final runs in r²SCAN+U, an order with opposed spins at +4.0 meV per Mn has a gap about 0.9 eV wider than the given order's."]}, "run_times": {"this_property": ["Our DFT code, r²SCAN+U relaxation in a fixed cell, 6 runs (20 atoms, 180 k-points, spin-polarised): from 19 s (1 step) to 57 s (4 steps) on 16 vCPUs, summing to 3.6 min.", "Our DFT code, r²SCAN+U finite-difference Γ-point phonons with their ground state, 3 runs (20 atoms, 180 k-points, spin-polarised): 20 to 26 min each on 16 vCPUs (Intel Xeon), summing to 67 min.", "Together these used 19 vCPU-hours."]}}